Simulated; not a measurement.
{"formula": "Ba4AsPO", "space_group": "Cmcm", "property": "Raman spectrum", "method": {"name": "harmonic modes at Γ, from force constants by displacements in r²SCAN+rVV10, and Born charges and Raman tensors by perturbation theory in r²SCAN, with Placzek's formula for a powder's areas at 532 nm and 300 K, off resonance", "program": "The DFT code, with our own scripts for the modes, their symmetries and their areas", "known_error": "In our tests on 40 insulators, half of 110 measured Raman lines were met within 1.4%, and nine in ten within 7%; none of those crystals had an imaginary mode at Γ."}, "notes": ["Strongest means of largest area. Widths aren't calculated, and a narrow line may stand taller.", "Only a few kinds of bond are examined in naming a mode's motion, so it may also stretch others."], "caution": "Some of these results are doubtful; see the notes after them.", "structure": {"cell": {"a": 7.232, "b": 17.072, "c": 7.236}, "sites": [["Ba", "4c", 0, 0.0708, 0.25], ["Ba", "4c", 0, 0.4232, 0.25], ["Ba", "8d", 0.25, 0.25, 0], ["As", "4c", 0, 0.6135, 0.25], ["P", "4c", 0, 0.8847, 0.25], ["O", "4c", 0, 0.2551, 0.25]], "relaxed_in": "r²SCAN+rVV10", "starting_structure": "a calculated one from the Alexandria database"}, "values": {"lines_allowed_by_symmetry": 15, "strongest_line_cm-1": null, "strongest_line_percent_of_area": null, "strongest_line_efficiency_1e-9_per_cm_per_sr": null, "total_efficiency_1e-9_per_cm_per_sr": null, "lines": [{"frequency_cm-1": 35, "symmetry": "B1g", "area_percent_of_strongest": null, "kinetic_energy_and_motion": "Ba 98%"}, {"frequency_cm-1": 59, "symmetry": "B3g", "area_percent_of_strongest": null, "kinetic_energy_and_motion": "Ba 98%"}, {"frequency_cm-1": 61, "symmetry": "B1g", "area_percent_of_strongest": null, "kinetic_energy_and_motion": "Ba 100%"}, {"frequency_cm-1": 63, "symmetry": "Ag", "area_percent_of_strongest": null, "kinetic_energy_and_motion": "Ba 74%, O 25%"}, {"frequency_cm-1": 68, "symmetry": "B3g", "area_percent_of_strongest": null, "kinetic_energy_and_motion": "Ba 95%"}, {"frequency_cm-1": 86, "symmetry": "B1g", "area_percent_of_strongest": null, "kinetic_energy_and_motion": "As 94%"}, {"frequency_cm-1": 89, "symmetry": "B3g", "area_percent_of_strongest": null, "kinetic_energy_and_motion": "As 90%"}, {"frequency_cm-1": 97, "symmetry": "Ag", "area_percent_of_strongest": null, "kinetic_energy_and_motion": "Ba 71%, As 17%"}, {"frequency_cm-1": 112, "symmetry": "Ag", "area_percent_of_strongest": null, "kinetic_energy_and_motion": "Ba 42%, O 31%, As 24%"}, {"frequency_cm-1": 136, "symmetry": "B1g", "area_percent_of_strongest": null, "kinetic_energy_and_motion": "P 92%"}, {"frequency_cm-1": 139, "symmetry": "B3g", "area_percent_of_strongest": null, "kinetic_energy_and_motion": "P 84%"}, {"frequency_cm-1": 156, "symmetry": "Ag", "area_percent_of_strongest": null, "kinetic_energy_and_motion": "As 57%, O 32%"}, {"frequency_cm-1": 217, "symmetry": "Ag", "area_percent_of_strongest": null, "kinetic_energy_and_motion": "P 94%"}, {"frequency_cm-1": 410, "symmetry": "B1g", "area_percent_of_strongest": null, "kinetic_energy_and_motion": "O 99%; stretches Ba–O"}, {"frequency_cm-1": 411, "symmetry": "B3g", "area_percent_of_strongest": null, "kinetic_energy_and_motion": "O 99%; stretches Ba–O"}], "optical_modes_by_where_symmetry_allows_them": {"Raman": "5Ag + 5B1g + 5B3g", "infrared": "7B1u + 7B2u + 7B3u", "neither Raman nor infrared": "3Au"}, "mean_electronic_permittivity": 7.49}, "ground_state": {"method": "r²SCAN+rVV10", "program": "dft", "energy_above_hull_meV_per_atom": 8, "magnetic_order": "none"}, "notes_on_the_results": {"notes": ["Its lines under 50 cm⁻¹ aren't counted among the strongest, in the shares or in the efficiencies. They lie close to the laser's own line, and their areas go nearly as the inverse square of an unsure frequency. As calculated, and in percent of the strongest line above 50 cm⁻¹, the area is under 1 at 35 cm⁻¹.", "By the unsettled areas, the line of largest area above 50 cm⁻¹, at 59 cm⁻¹ and of symmetry B3g, has an efficiency of 519 × 10⁻⁹ per cm and steradian, and 22% of the area of all the lines above 50 cm⁻¹. Together, they have 2347 × 10⁻⁹ per cm and steradian.", "The line at 61 cm⁻¹ is 98% as strong as the strongest, so a small error could make them change places.", "A spectrum might not resolve the strongest and the line at 60.8 cm⁻¹. As one line, they would have an efficiency of 1030 × 10⁻⁹ per cm and steradian, but only vibrations that symmetry makes equal count as one line here.", "No strongest line or area counts as a value, since the structure is unstable as calculated.", "In the vibration at 59 cm⁻¹, with the largest move of an atom taken as 0.1 Å, the first-order changes of length include −0.13 to +0.13 Å for Ba–P (3.18 to 3.70 Å long, and changing most at 3.70) and −0.04 to +0.04 Å for Ba–As (3.25 to 3.69 Å long, and changing most at 3.67).", "For the three strongest lines above 50 cm⁻¹ by the unsettled areas, the sites with at least 15% of the kinetic energy are: Ba1 (81%) and Ba2 (17%) in the B3g line at 59 cm⁻¹; Ba1 (63%) and Ba2 (37%) in the B1g line at 61 cm⁻¹; P (94%) in the Ag line at 217 cm⁻¹. An element's sites are numbered in the structure's order.", "With a least direct gap of only 0.93 eV in r²SCAN+rVV10, the Raman strengths are rough, and in our test a gap of 1.2 eV gave ZnO the wrong strongest line. They grow fast as a gap narrows, so any error in the gap shows in them, and a laser of 2.33 eV that is near the real gap, or above it, gives other strengths, by resonance.", "An imaginary frequency means that in r²SCAN+rVV10 the crystal would distort along that vibration. Moving the atoms along the vibration at 81i cm⁻¹ would lower the space group to Amm2.", "An imaginary mode, B2u at 81i cm⁻¹, isn't Raman-active, and so isn't among the lines.", "Its harmonic spectrum, by frozen waves, has a mode of 81i cm⁻¹ at Γ, so the crystal may distort at 0 K, and all of this is for the undistorted structure.", "The remaining notes are on the crystal's structure and ground state.", "At its size, the gap in r²SCAN+rVV10 is typically 20 to 40% too narrow, by our tests, and can be under half the real one."]}, "run_times": {"this_property": ["r²SCAN+rVV10 finite-difference Γ-point phonons with their ground state (14 atoms, 75 k-points): 4.0 min on 16 vCPUs (Intel Xeon).", "r²SCAN DFPT permittivity and Born charges with their ground state (14 atoms, 75 k-points, further k-points of its own for the field's response): 94 s on 16 vCPUs (AMD EPYC).", "r²SCAN DFPT Raman tensors and χ⁽²⁾ with their ground state (14 atoms, 4×4×4 k-mesh, 7×7×7 k-mesh for the density and further k-points of its own for the field's response): 16 min on 16 vCPUs (Intel Xeon).", "Together these used 5.6 vCPU-hours."]}}